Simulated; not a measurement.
{"step": "cyclo[CH(SiCl3)CHCHCHCH]* → (Cp)* + SiCl3*", "abbreviations": {"Cp": "cyclopentadienyl, C5H5"}, "face": "Mo₅Si₃(110)", "about": "Part of a network of reactions for the thermal atomic layer deposition of Mo5Si3 on itself. The slab was cut from the crystal at rev-vdW-DF2's lattice (a = 9.661, c = 4.905 Å), and is 6.8 Å thick, with its lowest 39% of atoms held and Si outermost. In rev-vdW-DF2 it had the lowest surface energy of 18 endings of 3 low-index faces that aren't polar, each in its smallest cell, at chemical potentials midway between those of the film's equilibria with its two neighbouring solids. In rev-vdW-DF2's tests of this slab with Cl, CO and an adatom, a finer k-mesh than the energies' moved an energy of adsorption by up to 0.01 eV (0.7%), a wider cell (where the site was the same) by 0.010 eV (0.5%), and more held layers by 0.11 eV (5.8%), where the percentages are of those energies' mean size.", "method": "Plane-wave PAW DFT in our DFT code. rev-vdW-DF2 made the structures and vibrations, from starts that learned potentials proposed, and r²SCAN+rVV10, optB88-vdW and RPBE are single points on those structures. optB88-vdW is close kin to rev-vdW-DF2, so their agreement shows little, and RPBE has no dispersion, so it binds large fragments too weakly. A star marks what is adsorbed. Each fragment is alone in its cell on a clean face, where a film that grows is crowded and rough. Energies are electronic, with no zero-point energy unless they say so. The slab is Mo30Si24, with its lowest 21 atoms held, in a cell of 1.01 nm² by 25 Å, with a dipole correction. Its k-mesh is 2×2 shifted for structures and 3×3 for energies, which are extrapolated from a Gaussian smearing of 0.2 eV. Each energy had a search for lower electronic states. rev-vdW-DF2's also tested for a magnet, and the other methods have spin only where it found one. Wavenumbers are with the slab held still, so by the reduced mass the stretch of a bond to one of its atoms is too low, by up to about half where that atom is much the lighter. Reactants and products are each at their lowest found, and apart, from runs that aren't among those timed here. For a metal complex that any cycle doses, a whole silane, H2, O2, O3 and N2O, that is only among the forms in which it lands from the gas. Free molecules and solids were relaxed in rev-vdW-DF2 too, in cells and meshes of their own, and each method has one cutoff for them and the slab. Atoms count as bonded within 1.22 times the sum of their covalent radii plus 0.1 Å, and hollows of different stacking aren't told apart.", "search": "The learned potential PET-MAD began 36 scans and 80 guesses with the bonds half made, and refined the lowest, which it also tried at 24 other places. Another learned potential climbed from 32 copies of the lowest tops. DFT tried 2 of the lowest paths, and a lower one may exist. Moves between sites and conformers are taken to be faster than the step. One calculator jumped between all these structures, which is the likely cause of any warning on its trajectory's energy.", "known_errors": ["Against 15 barriers of small molecules on Ru, Rh, Ir and NiAl, derived from measurements (three are those of functionals that match molecular beams, one of them RPBE), the mean absolute error was 0.41 eV (46% of the mean size) in rev-vdW-DF2, 0.50 (55%) in r²SCAN+rVV10, 0.35 (39%) in optB88-vdW and 0.16 (18%) in RPBE. On average rev-vdW-DF2 put the 7 from the gas 0.56 eV (77%) too low, the 5 splittings on the surface 0.29 eV (31%) too low and the 3 recombinations 0.28 eV (22%) too high. In rev-vdW-DF2, 29 differences between them of over 0.2 eV (0.87 on average) were 58% off, and 86% had the right sign. So rev-vdW-DF2 missed our pass mark (0.2 eV and 25%, with differences under 50% off and 85% right in sign). RPBE met it. Trends between faces are barely tested. No measured case had a halogen, a precursor or a large ligand, or was on Mo or a silicide.", "A random 162 steps were searched again on PET-MAD alone, about three times as hard and from another seed. In rev-vdW-DF2 its top was over 0.1 eV lower (about 14% of a typical barrier) in 24, and that much higher in 11. Only 10 of the lower ones were converged saddles that lead to the products, and those were at most 0.5 eV lower.", "As a test of the program alone, VASP made r²SCAN+rVV10 single points on the same structures for 1099 steps of smaller fragments without spin. Its barriers differed from our DFT code's by a mean 0.004 eV (0.6% of their mean size), and by at most 0.03."], "outcome": "The top is a saddle that was converged on DFT's forces, with a negative curvature along its mode. DFT relaxations from its two sides gave the structures before and after it. Those could stop at 0.05 eV/Å, so either may be a shelf and no true minimum.", "top_above_the_reactants_eV": {"rev-vdW-DF2": 1.83, "r²SCAN+rVV10": 2.16, "optB88-vdW": 1.85, "RPBE": 2.27, "range": "0.44 eV, 22% of their mean size (0.33 eV without RPBE)"}, "top_above_the_free_molecule_eV": {"rev-vdW-DF2": 0.14, "r²SCAN+rVV10": 0.33, "optB88-vdW": 0.17, "RPBE": 1.98, "range": "1.84 eV, 281% of their mean size (0.19 eV without RPBE)", "signs": "agree"}, "reaction_energy_eV": {"rev-vdW-DF2": -0.11, "r²SCAN+rVV10": 0.03, "optB88-vdW": -0.1, "RPBE": 0.25, "range": "0.36 eV, 294% of their mean size (0.14 eV without RPBE)", "signs": "differ, but only by RPBE's"}, "rates": {"about": "By transition-state theory, at kT/h over the highest in free energy of the top and the two sides, with no tunnelling, diffusion or count of equivalent paths. Where two fragments meet, a constant is per site, and is to be multiplied by both coverages. The adsorbate's atoms vibrate harmonically on a rigid slab, with imaginary modes and those under 50 cm⁻¹ raised to that, which understates the entropy of what is loosely bound.", "°C": [200, 300, 400], "forward": {"rev-vdW-DF2_zero_point_change_to_the_top_eV": -0.09, "rev-vdW-DF2_prefactor_over_the_top_at_300_°C_per_s": "2.9e+13", "log10_rate_constant_per_s": {"rev-vdW-DF2": [-5.2, -1.9, 0.5], "r²SCAN+rVV10": [-8.7, -4.7, -2.0], "optB88-vdW": [-5.4, -2.0, 0.4], "RPBE": [-9.9, -5.7, -2.8], "range": [4.7, 3.8, 3.3], "range_without_RPBE": [3.5, 2.8, 2.5]}}, "backward": {"rev-vdW-DF2_zero_point_change_to_the_top_eV": -0.04, "rev-vdW-DF2_prefactor_over_the_top_at_300_°C_per_s": "1.4e+13", "log10_rate_constant_per_s": {"rev-vdW-DF2": [-7.2, -3.6, -1.1], "r²SCAN+rVV10": [-9.1, -5.2, -2.5], "optB88-vdW": [-7.3, -3.7, -1.1], "RPBE": [-8.0, -4.3, -1.6], "range": [1.9, 1.6, 1.4], "range_without_RPBE": [1.9, 1.6, 1.4]}}, "from_the_gas": {"about": "Of an ideal gas that is trapped at every collision, and then either leaves or takes this step, on 15 sites a nm².", "collisions_per_site_and_s_at_10_Pa": [5700.0, 5200.0, 4800.0], "log10_chance_per_collision": {"rev-vdW-DF2": [-7.2, -6.8, -6.6], "r²SCAN+rVV10": [-9.2, -8.5, -8.0], "optB88-vdW": [-7.5, -7.1, -6.8], "RPBE": [-26.8, -23.1, -20.4], "range": [19.6, 16.3, 13.8], "range_without_RPBE": [2.0, 1.7, 1.4]}}}, "in_rev-vdW-DF2": {"apart": {"cyclo[CH(SiCl3)CHCHCHCH]*": "C to 1 Si (×2); C to 1 Mo (×2)", "(Cp)*": "C to 1 Si (×2); C to 1 Mo", "SiCl3*": "Cl to 1 Mo; Si to 1 Mo"}, "along_the_path": {"before": {"eV_against_the_top_on_the_structures_mesh": -1.78, "parting_Si2–C5_Å": 1.88, "bonded": "C to 1 Si (×2); C to 1 Mo (×2)"}, "top": {"eV_against_the_top_on_the_structures_mesh": 0.0, "parting_Si2–C5_Å": 2.46, "bonded": "Cl to 2 Mo; C to 1 Si (×2); C to 1 Mo (×2)"}, "after": {"eV_against_the_top_on_the_structures_mesh": -0.67, "parting_Si2–C5_Å": 3.45, "bonded": "Cl to 2 Mo; C to 1 Mo (×3); C to 1 Si (×2)"}}, "at_the_top": {"bonds_to_the_slab_Å": {"Cl3–Mo(s)": [2.56, 2.6], "C7–Si(s)": [1.93], "C9–Si(s)": [1.95], "C11–Mo(s)": [2.48], "C13–Mo(s)": [2.38]}, "own_bonds_Å": {"Cl1–Si2": 2.1, "Si2–Cl3": 2.6, "Si2–Cl4": 2.11, "C5–C7": 1.52, "C7–C9": 1.55, "C9–C11": 1.51, "C5–C13": 1.45, "C11–C13": 1.41}, "bader_charge_e": -1.73, "bader_charges_e": {"Cl1": -0.72, "Si2": 1.62, "Cl3": -0.59, "Cl4": -0.7, "C5": -0.15, "C7": -0.58, "C9": -0.57, "C11": -0.15, "C13": -0.15}, "work_function_eV": {"clean": 4.92, "with_it": 4.58}, "d_band_centre_of_the_bonded_atoms_when_clean_eV": -0.32, "largest_move_of_a_slab_atom_Å": 0.2, "wavenumbers_cm-1": "195i 19 43 55 66 102 121 131 164 172 179 210 214 233 268 432 451 477 556 649 714 719 788 830 853 883 936 952 1003 1035 1042 1077 1135 1199 1232 1300 1367 2968 3009 3035 3047 3087", "structure_Å": "Cl1 0.00 0.00 3.79; Si2 1.90 0.62 3.14; Cl3 0.89 2.16 1.31; Cl4 2.46 2.15 4.47; C5 2.47 -1.21 1.59; H6 1.87 -0.47 1.05; C7 1.87 -2.59 1.78; H8 1.15 -2.71 2.60; C9 3.07 -3.57 1.79; H10 3.19 -4.17 2.70; C11 4.24 -2.70 1.42; H12 5.27 -3.06 1.52; C13 3.90 -1.33 1.38; H14 4.60 -0.51 1.52; Mo(s) 1.84 3.15 -0.90; Mo(s) -0.01 1.26 -0.91; Si(s) 1.11 -2.77 0.02; Si(s) 3.06 -4.52 0.09; Mo(s) 3.67 -2.00 -0.89"}}, "notes": ["cyclo[CH(SiCl3)CHCHCHCH]* is taken as it lands from the gas, with no full bond from its Si to the slab. A form with one may be much lower, and may be the one in which it lands on another face."], "run_times": ["a search for a fragment's poses with the learned potential PET-MAD (68 atoms): 718 s on 16 vCPUs (AMD EPYC).", "a search for a step's saddles with the learned potential PET-MAD (68 atoms): 3,545 s on 16 vCPUs (Intel Xeon).", "rev-vdW-DF2 search for a saddle and its ends in our DFT code, with the learned potential PET-MAD choosing the steps, 2 runs (68 atoms): 469 to 573 s each on 16 vCPUs (Intel Xeon).", "rev-vdW-DF2 relaxation of a slab in our DFT code (54 atoms): 20 s on 16 vCPUs (AMD EPYC).", "rev-vdW-DF2 single point on a slab in our DFT code, with a search for lower electronic states, 3 runs (54 to 68 atoms): 17 to 325 s each on 16 vCPUs (AMD EPYC, Intel Xeon).", "r²SCAN+rVV10 single point on a slab in our DFT code, with a search for lower electronic states, 2 runs (54 to 68 atoms): 51 to 97 s each on 16 vCPUs (AMD EPYC).", "optB88-vdW single point on a slab in our DFT code, with a search for lower electronic states, 2 runs (54 to 68 atoms): 41 to 54 s each on 16 vCPUs (Intel Xeon).", "RPBE single point on a slab in our DFT code, with a search for lower electronic states, 2 runs (54 to 68 atoms): 41 to 48 s each on 16 vCPUs (Intel Xeon).", "searches for saddles and their ends with a learned potential, and not DFT (68 atoms): 29 s on one shared H100.", "rev-vdW-DF2 force constants of an adsorbate by finite differences in our DFT code, 3 runs (68 atoms): 298 to 787 s each on 16 vCPUs (AMD EPYC, Intel Xeon)."]}